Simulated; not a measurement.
{"material": "GaN with Fe on 25% of the cation sites, stress-free", "series": ["GaN with 12 X on cation sites, in a cell of 48 formula units, stress-free: the element X changes", "GaN with n Fe on cation sites, in a cell of 48 formula units, stress-free: the number n changes"], "method": "Plane-wave PAW DFT in our DFT code, with static nuclei, in a neutral periodic cell of 48 formula units, Ga36Fe12N48. Structures were searched with the learned potential PET-MAD, which also proposed the steps, and relaxed on r²SCAN+rVV10's forces at the k-point (¼, ¼, ¼). Values in r²SCAN, PBEsol and LDA are each relaxed again in that functional, on its own lattice, and HSE06's are single points on the r²SCAN+rVV10 structures. Energies, gaps and charges are taken on four k-points that include Γ, after a search for lower electronic states, which also tries spin in the main method, and in the others if the gap is narrow. A gap is between the last filled and the first empty level there, a defect's included. The smooth cutoff is centred at 570 eV, or 510 eV in HSE06. The cell's size and c/a are free, and it keeps its hexagonal shape. The cations are in one fixed quasi-random arrangement. The moments of Fe start high and parallel, and there is no Hubbard U. The search for lower states seldom changes that order, though opposed moments can lie lower, and by unlike amounts in different structures. Coordinations are Hoppe's effective ones, with their weighted bond lengths. The dopants' and vacancies' sites aren't searched again in the reversed state, so it can differ in energy. Uniform reversal is a climbing elastic band on which the columns of atoms along c are held in step. The atoms are otherwise free. A barrier is its top over the starting state. That top wasn't tested for a second unstable direction, so a lower way may lie beside it. The polarisation is half the charge that a reversal moves along c, by Berry phases. Those phases, and the images' and the reversed state's energies, are at (¼, ¼, ¼). The steepest slope is the field along c at which the band's own path would run downhill throughout. Nothing is relaxed in a field, so it only estimates the intrinsic coercive field. Real films switch by nuclei and moving walls, at lower fields. The free path holds no atoms, and its barrier depends on the cell's size. It was searched with PET-MAD, on which its way between the saddles rests. The other methods have only the saddle that is highest in the main one.", "known_errors": ["The checks against measurements give mean differences, for r²SCAN+rVV10 unless another method is named. Our marks were set beforehand. A value's is in brackets, and changes between compositions or stresses have to be within 50% of their size, with 80% going the right way.", "The polarisation, against the remanent one of AlScN, AlBN, AlYN, AlGdN, GaScN and ZnMgO films: 7% off on 15 values (mark 10%); the changes are 37% off; 6 of 6 go the right way. This met our marks.", "The steepest slope of a uniform reversal's energy against its polarisation, in stress-free cells, against alloy films' coercive fields: 4.0 times as large on 9 values (mark 50%). This missed our marks. In clamped AlScN it's 6 times. Films switch by nuclei and moving walls.", "That slope's relative changes, against those of coercive fields: the changes are 39% off; 12 of 14 go the right way. This met our marks.", "Barriers have no measured values. Other dopants weren't checked, nor the effects of vacancies.", "VASP's r²SCAN+rVV10 differs by 1% on 6 barriers (of 228 meV per formula unit on average).", "In undoped crystals, on 24 barriers (of 409 meV per formula unit on average), the differences from the RPA are 3% for r²SCAN+rVV10, 4% for r²SCAN, 8% for PBEsol, 4% for LDA and 2% for HSE06.", "The free path is searched twice, the second time harder, and the lower sound one is kept. ", "Our DFT code warns that the Berry phases' mesh is coarse, but 2×2×4 k-points changed 7 polarisations by 0.2% at most.", "Another quasi-random arrangement of the dopants changed 12 uniform barriers by 4% on average, and 19 meV per formula unit at most."], "doubts": ["Some of these results are doubtful; see the notes after them."], "starting_state": {"r²SCAN+rVV10": {"a_A": 3.194, "c_A": 5.184, "c_over_a": 1.623, "mean_u": 0.3775, "least_and_most_buckling_of_a_column_A": [0.61, 0.65], "volume_per_cation_site_A3": 22.89, "by_element": {"Ga": {"coordination": 4.0, "bond_A": 1.945, "bader_charge_e": 1.67}, "Fe": {"coordination": 4.0, "bond_A": 1.971, "bader_charge_e": 1.55}, "N": {"coordination": 4.0, "bond_A": 1.951, "bader_charge_e": -1.64}}, "moment_muB": 60.0}, "gap_eV": {"r²SCAN+rVV10": 0.43, "HSE06": 1.82}}, "uniform_reversal": {"by the layered hexagonal structure": {"motion": "Each buckled layer flattens, and buckles the other way.", "barrier_meV_per_formula_unit": {"r²SCAN+rVV10": 370.6, "r²SCAN": 378.4, "LDA": 362.6, "HSE06": 380.1}, "no_polarisation": {"r²SCAN+rVV10": "The Berry phase's branch couldn't be followed from one image to the next.", "r²SCAN": "The Berry phase's branch couldn't be followed from one image to the next.", "PBEsol": "The gap falls under 0.15 eV on this route.", "LDA": "The gap falls under 0.15 eV on this route."}, "reversed_state's_energy_meV_per_formula_unit": {"r²SCAN+rVV10": -0.3, "r²SCAN": -0.3, "PBEsol": -91.0, "LDA": 0.3}, "r²SCAN+rVV10": {"images": {"energy_meV_per_formula_unit": [0.0, 18.1, 67.1, 142.0, 238.7, 331.1, 370.2, 331.2, 238.6, 141.7, 66.8, 17.7, -0.3], "largest_force_left_eV_per_A": 0.04}}, "top": {"r²SCAN+rVV10": {"a_A": 3.337, "c_A": 4.61, "c_over_a": 1.382, "mean_u": 0.5, "least_and_most_buckling_of_a_column_A": [0.0, 0.0], "volume_per_cation_site_A3": 22.23, "by_element": {"Ga": {"coordination": 3.7, "bond_A": 1.956, "bader_charge_e": 1.71}, "Fe": {"coordination": 3.9, "bond_A": 2.0, "bader_charge_e": 1.56}, "N": {"coordination": 3.8, "bond_A": 1.967, "bader_charge_e": -1.67}}, "moment_muB": 60.0}, "gap_eV": {"r²SCAN+rVV10": 0.16, "HSE06": 1.39}}}}, "lowest_free_path_found": {"search": "PET-MAD relaxed 10 paths, towards 1 reversed state. The one that was kept, by its r²SCAN+rVV10 top, began as the route by the layered hexagonal structure, taken by single columns. It has 22 high summits in PET-MAD, of which r²SCAN+rVV10 refined 5.", "barrier_meV_per_formula_unit": {"r²SCAN+rVV10": 108.0, "r²SCAN": 101.8, "PBEsol": 95.1, "HSE06": 98.2}, "r²SCAN+rVV10": {"barrier_eV_per_cell": 5.18, "barrier_over_the_lowest_uniform_one": 0.29, "columns_at_the_top": {"under a fifth of the way": 7, "on their way": 1, "over four fifths of the way": 16}}, "top": {"r²SCAN+rVV10": {"a_A": 3.207, "c_A": 5.267, "c_over_a": 1.642, "mean_u": 0.5456, "least_and_most_buckling_of_a_column_A": [-0.68, 0.69], "volume_per_cation_site_A3": 23.46, "by_element": {"Ga": {"coordination": 3.9, "bond_A": 1.941, "bader_charge_e": 1.67}, "Fe": {"coordination": 4.0, "bond_A": 1.969, "bader_charge_e": 1.55}, "N": {"coordination": 3.9, "bond_A": 1.948, "bader_charge_e": -1.64}}, "moment_muB": 60.0}, "gap_eV": {"r²SCAN+rVV10": 0.45, "HSE06": 1.92}}}, "changes": {"from": "GaN, stress-free", "the barrier to uniform reversal by the layered hexagonal structure, in meV per formula unit": {"r²SCAN+rVV10": -119.6, "r²SCAN": -117.0, "LDA": -124.4, "HSE06": -109.6, "methods_agree_on_the_sign": "yes among these, but there is no value in PBEsol"}, "the barrier on the lowest free path found, in meV per formula unit": {"r²SCAN+rVV10": -18.2, "r²SCAN": -18.2, "PBEsol": -23.4, "HSE06": -18.2, "methods_agree_on_the_sign": "yes among these, but there is no value in LDA"}}, "r²SCAN+rVV10_structure_at_the_top_by_the_layered_hexagonal_structure": {"cell_A": [[10.01, 0.0, 0.0], [0.0, 11.559, 0.0], [0.0, 0.0, 9.22]], "fractional_positions": {"Ga": "0.9989 0.0016 0.9695; 0.1649 0.2512 0.9682; 0.0004 0.1660 0.2203; 0.1677 0.4158 0.2210; 0.9989 0.9996 0.4692; 0.1658 0.2495 0.4707; 0.9978 0.1672 0.7185; 0.1637 0.4171 0.7180; 0.9991 0.4991 0.9711; 0.0020 0.6677 0.2195; 0.1667 0.9181 0.2163; 0.9984 0.4999 0.4676; 0.1660 0.7511 0.4689; 0.9991 0.6667 0.7192; 0.1645 0.9166 0.7225; 0.3331 0.1673 0.2168; 0.4979 0.4137 0.2202; 0.5014 0.2487 0.4750; 0.3329 0.4997 0.9651; 0.5005 0.7473 0.9730; 0.4988 0.9194 0.2157; 0.5009 0.7511 0.4659; 0.5012 0.9162 0.7233; 0.8345 0.2516 0.9705; 0.6660 0.1659 0.2155; 0.6672 0.9997 0.4689; 0.8323 0.2496 0.4683; 0.6692 0.1654 0.7231; 0.8332 0.4175 0.7189; 0.6670 0.5010 0.9742; 0.8340 0.7488 0.9714; 0.8339 0.9175 0.2185; 0.6669 0.4995 0.4646; 0.8335 0.7501 0.4672; 0.6687 0.6676 0.7187; 0.8336 0.9162 0.7202", "Fe": "0.1660 0.7483 0.9698; 0.3325 0.9997 0.9664; 0.5007 0.2521 0.9637; 0.3334 0.9997 0.4725; 0.3312 0.1666 0.7214; 0.5030 0.4184 0.7183; 0.3328 0.6653 0.2207; 0.3326 0.4995 0.4735; 0.3341 0.6690 0.7183; 0.6692 0.9983 0.9698; 0.8349 0.4153 0.2199; 0.6678 0.6675 0.2199", "N": "0.0004 0.0004 0.2187; 0.1664 0.2496 0.2210; 0.9989 0.1660 0.4692; 0.1636 0.4159 0.4704; 0.9986 0.0010 0.7201; 0.1629 0.2507 0.7179; 0.9994 0.1680 0.9696; 0.1658 0.4171 0.9685; 0.0029 0.5008 0.2200; 0.1664 0.7525 0.2201; 0.9998 0.6664 0.4669; 0.1643 0.9167 0.4700; 0.9986 0.5012 0.7188; 0.1634 0.7510 0.7186; 0.9984 0.6643 0.9717; 0.1622 0.9174 0.9688; 0.3325 0.0017 0.2171; 0.4996 0.2482 0.2186; 0.3334 0.1686 0.4707; 0.5020 0.4150 0.4697; 0.3327 0.9967 0.7218; 0.5043 0.2478 0.7192; 0.3300 0.1694 0.9679; 0.5004 0.4200 0.9688; 0.3332 0.4969 0.2198; 0.4997 0.7544 0.2200; 0.3334 0.6695 0.4695; 0.5020 0.9167 0.4702; 0.3297 0.4989 0.7193; 0.5034 0.7507 0.7189; 0.3352 0.6645 0.9696; 0.5004 0.9127 0.9688; 0.6665 0.9999 0.2190; 0.8336 0.2474 0.2200; 0.6672 0.1656 0.4685; 0.8327 0.4163 0.4695; 0.6679 0.9995 0.7198; 0.8330 0.2511 0.7188; 0.6704 0.1680 0.9701; 0.8328 0.4173 0.9693; 0.6629 0.4975 0.2198; 0.8358 0.7512 0.2193; 0.6670 0.6661 0.4691; 0.8331 0.9162 0.4679; 0.6696 0.5023 0.7190; 0.8344 0.7507 0.7194; 0.6678 0.6665 0.9695; 0.8359 0.9144 0.9708"}}, "notes_on_the_results": {"doubts": ["The search for electronic states lowered the wurtzite phase by 1.09 eV a cell in LDA. The lower energy is used, but the atoms weren't relaxed again in that state.", "In the wurtzite phase our DFT code warned of changed_order and lower_energy_magnetic_state.", "In PBEsol the band by the layered hexagonal structure falls into another phase, and has its top between two forms of that, so its top (312.4 meV per formula unit) isn't counted as this route's barrier.", "In images of the route by the layered hexagonal structure, our DFT code warned of changed_order, lost_moment, lower_energy_magnetic_state and unconfirmed_state.", "The search for electronic states lowered the top of the route by the layered hexagonal structure by 0.18 eV a cell in LDA. The lower energy is used, but the atoms weren't relaxed again in that state.", "In the top of the route by the layered hexagonal structure our DFT code warned of changed_order, lower_energy_magnetic_state and unconfirmed_state.", "In LDA no saddle was found near the free path's top, so it has no value there.", "In the free path's top our DFT code warned of lower_energy_magnetic_state."]}, "run_times": ["one route's r²SCAN+rVV10 relaxations and elastic bands in our DFT code, with starts and steps from PET-MAD (96 atoms): 1,883 s on 8 vCPUs (AMD EPYC 9755).", "a search for paths with PET-MAD, and its r²SCAN+rVV10 saddles in our DFT code, 2 runs (96 atoms): 2,759 to 6,983 s each on 16 vCPUs (AMD EPYC 9755, Intel Xeon 6975P-C).", "r²SCAN+rVV10 single points in our DFT code, with a search for lower electronic states and Bader charges (96 atoms): 2,262 s on 8 vCPUs (AMD EPYC 9755).", "the phases, bands and saddle relaxed again in r²SCAN, in our DFT code, with steps from PET-MAD (96 atoms): 1,272 s on 8 vCPUs (AMD EPYC 9755).", "r²SCAN single points in our DFT code, with a search for lower electronic states (96 atoms): 2,146 s on 8 vCPUs (AMD EPYC 9755).", "the phases, bands and saddle relaxed again in PBEsol, in our DFT code, with steps from PET-MAD (96 atoms): 20,406 s on 8 vCPUs (Intel Xeon).", "PBEsol single points in our DFT code, with a search for lower electronic states (96 atoms): 3,966 s on 8 vCPUs (AMD EPYC 9755).", "the phases, bands and saddle relaxed again in LDA, in our DFT code, with steps from PET-MAD (96 atoms): 18,518 s on 8 vCPUs (AMD EPYC 9755).", "LDA single points in our DFT code, with a search for lower electronic states (96 atoms): 3,669 s on 8 vCPUs (AMD EPYC 9755).", "HSE06 single points in our DFT code, with a search for lower electronic states (96 atoms): 141 s on one H100.", "r²SCAN+rVV10 single points in our DFT code, with a search for lower electronic states and Berry phases (96 atoms): 2,162 s on 8 vCPUs (AMD EPYC 9755).", "r²SCAN single points in our DFT code, with a search for lower electronic states and Berry phases (96 atoms): 2,760 s on 8 vCPUs (AMD EPYC 9755).", "PBEsol single points in our DFT code, with a search for lower electronic states and Berry phases (96 atoms): 7,042 s on 8 vCPUs (AMD EPYC 9755).", "LDA single points in our DFT code, with a search for lower electronic states and Berry phases (96 atoms): 9,255 s on 8 vCPUs (AMD EPYC 9755)."]}